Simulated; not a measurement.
{"fragment": "cyclo[CH2CH2CH2CH2CH2CH2CH2CH]", "formula": "C8H15", "face": "PtSi(011)", "about": "Part of a network of reactions for the thermal atomic layer deposition of PtSi on itself. The slab was cut from the crystal at rev-vdW-DF2's lattice (a = 5.657, b = 3.626, c = 5.967 Å), and is 8.2 Å thick, with its lowest 50% of atoms held and Si outermost. In rev-vdW-DF2 it had the lowest surface energy of 37 endings of 9 low-index faces that aren't polar, each in its smallest cell, at chemical potentials midway between those of the film's equilibria with its two neighbouring solids. In rev-vdW-DF2's tests of this slab with Cl, CO and an adatom, a finer k-mesh than the energies' moved an energy of adsorption by up to 0.02 eV (1.4%), and more held layers by 0.11 eV (9.7%), where the percentages are of those energies' mean size.", "method": "Plane-wave PAW DFT. rev-vdW-DF2 made the structures and vibrations, from starts that learned potentials proposed, and r²SCAN+rVV10, optB88-vdW and RPBE are single points on those structures. optB88-vdW is close kin to rev-vdW-DF2, so their agreement shows little, and RPBE has no dispersion, so it binds large fragments too weakly. A star marks what is adsorbed. Each fragment is alone in its cell on a clean face, where a film that grows is crowded and rough. Energies are electronic, with no zero-point energy unless they say so. The slab is Pt48Si48, with its lowest 48 atoms held, in a cell of 1.58 nm² by 27.5 Å, with a dipole correction. Its k-mesh is 2×2 shifted for structures and 2×2 shifted for energies, which are extrapolated from a Gaussian smearing of 0.2 eV. Each energy had a search for lower electronic states. rev-vdW-DF2's also tested for a magnet, and the other methods have spin only where it found one. Free molecules and solids were relaxed in rev-vdW-DF2 too, in cells and meshes of their own, and each method has one cutoff for them and the slab. Atoms count as bonded within 1.22 times the sum of their covalent radii plus 0.1 Å, and hollows of different stacking aren't told apart. Wavenumbers are with the slab held still, so by the reduced mass the stretch of a bond to one of its atoms is too low, by up to about half where that atom is much the lighter.", "search": "The learned potential PET-MAD relaxed 112 starts, which were made by docking it at random sites. It then tried 96 changes to the lowest. Another learned potential relaxed 144 more starts. DFT relaxed 5 of the proposed structures.", "known_errors": ["Against 9 binding energies of H, O and small molecules on Ru, Rh and Ir, derived from measurements, the mean absolute error was 0.33 eV (29% of the mean size) in rev-vdW-DF2, 0.49 (43%) in r²SCAN+rVV10, 0.33 (29%) in optB88-vdW and 0.29 (25%) in RPBE. In rev-vdW-DF2, all of them were too strong. RPBE's error is mostly that of NH₃ and two alkanes, which it binds too weakly or not at all. In rev-vdW-DF2, 7 differences between them of over 0.2 eV (0.61 on average) were 25% off, and 100% had the right sign. So rev-vdW-DF2 missed our pass mark (0.2 eV and 25%, with differences under 50% off and 85% right in sign). Trends between faces are barely tested. No measured case had a halogen, a precursor or a large ligand, or was on Mo or a compound.", "A random 75 early fragments were searched again, about three times as hard and from another seed. In rev-vdW-DF2 that found a state over 0.1 eV lower (3% of a mean formation energy) in 6 of them, by at most 0.8 eV. The larger ones among them had had about 50 to 65 starts on PET-MAD, where later ones have 112."], "first_starts_that_became_something_else_on_PET-MAD": {"cyclo[CH2CH2CH2CH2CH2CH2CHCH]* + H*": 9}, "formation_energy_eV": {"reaction": "8 CH4(g) → cyclo[CH2CH2CH2CH2CH2CH2CH2CH]* + 8.5 H2(g)", "rev-vdW-DF2": 4.54, "r²SCAN+rVV10": 5.06, "optB88-vdW": 4.44, "RPBE": 6.84, "range": "2.40 eV, 46% of their mean size (0.62 eV without RPBE)", "signs": "agree"}, "in_rev-vdW-DF2": {"bonded": "C to 1 Si", "bonds_to_the_slab_Å": {"C1–Si(s)": [1.92]}, "own_bonds_Å": {"C1–C3": 1.54, "C3–C6": 1.54, "C6–C9": 1.53, "C9–C12": 1.53, "C12–C15": 1.54, "C15–C18": 1.54, "C1–C21": 1.53, "C18–C21": 1.53}, "bader_charge_e": -0.57, "bader_charges_e": {"C1": -0.62, "C3": 0.03, "C6": 0.03, "C9": 0.05, "C12": 0.04, "C15": 0.05, "C18": 0.05, "C21": 0.04}, "work_function_eV": {"clean": 5.07, "with_it": 4.71}, "largest_move_of_a_slab_atom_Å": 0.05, "poses_and_their_eV_above_it_on_the_structures_mesh": [["C to 1 Si", 0.0], ["C to 1 Si", 0.03]], "structure_Å": "C1 0.00 0.00 1.89; H2 0.86 0.67 2.09; C3 -1.30 0.74 2.27; H4 -1.49 1.52 1.51; H5 -1.12 1.30 3.21; C6 -2.55 -0.13 2.43; H7 -2.46 -1.05 1.82; H8 -3.41 0.41 1.99; C9 -2.95 -0.50 3.87; H10 -3.09 0.44 4.43; H11 -3.94 -0.99 3.83; C12 -2.00 -1.40 4.67; H13 -1.88 -2.37 4.16; H14 -2.52 -1.64 5.62; C15 -0.62 -0.80 5.00; H16 -0.69 0.30 4.98; H17 -0.35 -1.05 6.03; C18 0.53 -1.28 4.09; H19 0.80 -2.30 4.41; H20 1.42 -0.66 4.28; C21 0.26 -1.34 2.59; H22 -0.59 -2.02 2.39; H23 1.13 -1.82 2.11; Si(s) 0.19 -0.22 -0.01"}, "run_times": ["a search for a fragment's poses with the learned potential PET-MAD (119 atoms): 743 s on 16 vCPUs (AMD EPYC).", "relaxations with a learned potential, and not DFT (119 atoms): 30 s on one shared H100.", "rev-vdW-DF2 relaxation of a slab, 6 runs (96 to 119 atoms): 43 to 1,299 s each on 16 vCPUs (AMD EPYC, Intel Xeon).", "rev-vdW-DF2 single point on a slab, with a search for lower electronic states, 3 runs (96 to 119 atoms): 36 to 480 s each on 16 vCPUs (AMD EPYC, Intel Xeon).", "r²SCAN+rVV10 single point on a slab, with a search for lower electronic states, 2 runs (96 to 119 atoms): 139 to 656 s each on 16 vCPUs (AMD EPYC, Intel Xeon).", "optB88-vdW single point on a slab, with a search for lower electronic states, 2 runs (96 to 119 atoms): 39 to 205 s each on 16 vCPUs (AMD EPYC, Intel Xeon).", "RPBE single point on a slab, with a search for lower electronic states, 2 runs (96 to 119 atoms): 25 to 35 s each on 16 vCPUs (AMD EPYC).", "rev-vdW-DF2 force constants of an adsorbate by finite differences in the DFT code, 4 runs (119 atoms): 1,203 to 2,749 s each on 16 vCPUs (Intel Xeon)."]}